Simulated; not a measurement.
{"formula": "ScRh2Ge", "space_group": "I4/mmm", "property": "surface energy and work function", "of": {"face": "(0 0 1)", "termination": "half a plane of Rh, with ScGe at 1.71 Å beneath it as cut"}, "method": {"name": "r²SCAN on a slab", "program": "dft", "known_error": "In our r²SCAN tests, work functions were 0.2 eV too low on average and up to 0.7 (37 faces of 16 crystals), and five elements' mean surface energies within 21% of measurement; compounds' are untested."}, "notes": ["The surface stress is rough: in our test on one face of a metal, it went from 0.8 to 1.9 N/m with the mesh and the thickness.", "The cut leaves half of one plane on each side, and a face that ends in a whole plane can have very different values.", "The cut breaks 23.0 Rh–Ge (2.70 Å), 23.0 Sc–Rh (2.70 Å) and 11.5 Rh–Rh (2.95 Å) bonds per nm², for the two new faces together.", "The slab is bare and stoichiometric. A learned potential (PET-OMat) chose its cut and starting positions, from which r²SCAN relaxed it. A reconstruction may have been missed, and no other thickness was tried."], "caution": "The crystal's structure or ground state is in some doubt; see the notes after the results.", "structure": {"cell": {"a": 4.169, "c": 6.845}, "sites": [["Sc", "2a", 0, 0, 0], ["Rh", "4d", 0, 0.5, 0.25], ["Ge", "2b", 0, 0, 0.5]], "relaxed_in": "r²SCAN", "starting_structure": "a calculated one from the Alexandria database", "slab": {"atoms": 40, "thickness_A": 17.1, "surface_cell": {"a": 5.9, "b": 5.9, "gamma": 90.0}}}, "values": {"surface_energy_J_per_m2": 1.88, "work_function_eV": 4.26, "tensile_surface_stress_averaged_over_directions_N_per_m": 1.1, "outer_atoms_move_out_from_slab_middle_A": {"Rh": -0.33}}, "ground_state": {"method": "r²SCAN", "program": "dft", "energy_above_hull_meV_per_atom": 19, "magnetic_order": "none"}, "notes_on_the_results": {"notes": ["Another cut of this face gives 1.87 J/m², as the mean of its two sides.", "Another cut of this face gives 1.81 J/m².", "The remaining notes are on the crystal's structure and ground state.", "Learned potentials relaxed some other structures of this formula and put them higher, and DFT didn't calculate them, so one may still be lower."]}, "run_times": {"this_property": ["The learned potential PET-OMat, first guess at the structure, which DFT may not use (4 atoms): 9 s on 4 vCPUs (AMD EPYC).", "The learned potential PET-OMat, screening and relaxations of candidate slabs, 3 runs (at most 112 atoms): from 27 s (1 face) to 2.0 min (13 faces) on 16 vCPUs (AMD EPYC), summing to 2.9 min.", "r²SCAN relaxation in a fixed cell, 7 runs (cell with vacuum): from 25 s (20 atoms, 81 k-points, 5 steps) to 63 s (40 atoms, 49 k-points, 4 steps) on 16 vCPUs (Intel Xeon), summing to 5.5 min.", "r²SCAN single point, 10 runs: from 31 s (20 atoms, 169 k-points, cell with vacuum) to 93 s (40 atoms, 100 k-points, cell with vacuum) on 16 vCPUs (Intel Xeon), summing to 10 min.", "r²SCAN single point, 3 runs (4 atoms): from 38 s to 66 s (both of those: 3,211 k-points) on 4 vCPUs (Intel Xeon), summing to 2.5 min.", "Together these used 5.2 vCPU-hours.", "These runs were for 7 cuts of its faces together."]}}